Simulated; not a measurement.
{"conductor": "ScAl (CsCl type)", "space_group": "Pm-3m (221)", "shape": "a free-standing wire along [110]", "atoms_in_the_bare_cut's_repeat": "Al18Sc18", "nominal_diameter_nm_at_r²SCAN's_lattice": 1.36, "series": ["The wires of ScAl (CsCl type) along [110]", "Conductors' bare wires of about 1.25 nm in diameter"], "about": "The ballistic conductance counts the channels that are open along the current, with the atoms at rest. It's the most that this perfect periodic structure could pass, with ideal contacts, and isn't a resistivity: a real line conducts far less once it's longer than a mean free path, and roughness can scatter its surface's states most.", "method": "Plane-wave PAW DFT in VASP, in r²SCAN, PBEsol and RPBE, at 450 eV, with the datasets Al and Sc_sv, about 11 Å of vacuum and no dipole correction. The structure is r²SCAN's, and in PBEsol and RPBE it's scaled evenly to that method's own bulk volume, without being relaxed again. The self-consistent run, which gives the work function, has a Gaussian smearing of 0.06 eV, and k-points that span 60 Å or more. In its fixed potential we took the bands and their slopes at 42 k-points in r²SCAN, on a mesh that is 3 times as fine near the Fermi level. Our own script then continued each level linearly across its cell of that mesh, found the chemical potential at 300 K, and averaged the number of open channels over the electrons' energies. The bulk's values are calculated likewise, along the same direction. The nominal diameter and cross-section are those of a cylinder that holds the conductor's atoms at the bulk's mean volume for an atom. The excess energy is at 0 K, over as much of the bulk crystal as its atoms make. 1 fΩ m² is 10⁻¹⁵ Ω m², and one quantum is 77.5 µS.", "structure_found_by": "Of the round cuts of about this diameter through the crystal, we took the one that breaks the fewest bonds for its girth and keeps near the formula, by a count of bonds and not by DFT. It keeps r²SCAN's bulk lattice along its axis, in the shortest repeat. PBEsol relaxed all its atoms, both as cut and from a shaken start with no symmetry. The shaken one ended 0.046 eV lower, and r²SCAN then relaxed that. Longer repeats and other packings weren't searched, so it needn't be the lowest form, and a real wire might reconstruct or break up. r²SCAN's relaxation has 0.1 eV of smearing, and k-points that span 80 Å or more. With those it also tried a start with parallel moments and one with mixed signs. The cell is 0.067 eV lower with moments, so it was relaxed again with them, and the other methods start from those. Each method's final run also started from larger moments, whose state is taken, with no further relaxation, if it's over 3 meV lower. Another magnetic order may be lower still.", "tests": "Our sums gave free electrons' exact conductance within 1% in one, two and three dimensions, but they can miscount at a node or a small gap, usually upwards, unless the mesh there is very fine. Several metals' bulk conductances are within about 1% of those that a second code, our DFT code, gave by another method, and CoSi's and CuAl2's within 3%. A finer mesh moved most tested bulks' by at most about 1%. In six wires, of Cu, Ru, Mo, NiAl, CoSi and NbAs, a cutoff of 600 eV, 5 Å more vacuum or denser k-points in the self-consistent run moved r²SCAN's conductance by at most 1.3%, its excess energy by 0.2% and its work function by 0.09 eV (2%). Two other settings matter more. ", "lab_check": "The conductance hasn't been checked against measurements. The work functions missed our check, on 24 clean faces of ten elements, in films of 1.5 nm or more, against Derry, Kern and Worth's recommended values (as arXiv:1902.07811 quotes them). On average r²SCAN's were 0.28 eV (5.9%) off, PBEsol's 0.20 eV (4.2%) and RPBE's 0.41 eV (8.7%), mostly too low, where our mark was 5%. Their changes between faces were 38 to 43% off, against a mark of 35%, though about 89% had the right sign.", "doubts": ["Some of these results are doubtful; see the notes after them."], "results": {"r²SCAN": {"ballistic_conductance_along": {"[110]": {"in_quanta_of_2e2_over_h": 3.27, "per_area_of_the_cross_section_per_fOhm_m2": 0.175, "the_bulk's_per_fOhm_m2": 0.387, "over_the_bulk's": 0.453, "quanta_with_the_chemical_potential_shifted_by_eV": {"-0.2": 3.74, "-0.1": 3.86, "+0.1": 2.68, "+0.2": 2.85}, "percent_in_the_up_spin": 56, "conductivity_over_the_bulk's_if_all_states_had_one_lifetime": 0.207}}, "density_of_states_at_the_chemical_potential_per_eV_and_atom_of_the_conductor": 0.348, "the_bulk's_density_of_states": 0.358, "work_function_eV": 3.57, "excess_energy_eV_per_atom": 0.566, "excess_energy_per_nominal_surface_J_m2": 1.6, "moments_in_the_atoms'_spheres_muB": {"least": -0.54, "most": 0.54, "sum": 0.36}}, "PBEsol": {"lengths_scaled_by": 0.992, "ballistic_conductance_along": {"[110]": {"in_quanta_of_2e2_over_h": 3.72, "per_area_of_the_cross_section_per_fOhm_m2": 0.202, "the_bulk's_per_fOhm_m2": 0.381, "over_the_bulk's": 0.531, "quanta_with_the_chemical_potential_shifted_by_eV": {"-0.2": 3.37, "-0.1": 3.65, "+0.1": 5.04, "+0.2": 3.91}, "percent_in_the_up_spin": 54, "conductivity_over_the_bulk's_if_all_states_had_one_lifetime": 0.181}}, "density_of_states_at_the_chemical_potential_per_eV_and_atom_of_the_conductor": 0.598, "the_bulk's_density_of_states": 0.38, "work_function_eV": 3.54, "excess_energy_eV_per_atom": 0.588, "excess_energy_per_nominal_surface_J_m2": 1.69, "moments_in_the_atoms'_spheres_muB": {"least": -0.01, "most": 0.14, "sum": 0.27}}, "RPBE": {"lengths_scaled_by": 1.011, "ballistic_conductance_along": {"[110]": {"in_quanta_of_2e2_over_h": 4.09, "per_area_of_the_cross_section_per_fOhm_m2": 0.214, "the_bulk's_per_fOhm_m2": 0.388, "over_the_bulk's": 0.552, "quanta_with_the_chemical_potential_shifted_by_eV": {"-0.2": 3.31, "-0.1": 3.42, "+0.1": 3.96, "+0.2": 4.19}, "percent_in_the_up_spin": 54, "conductivity_over_the_bulk's_if_all_states_had_one_lifetime": 0.194}}, "density_of_states_at_the_chemical_potential_per_eV_and_atom_of_the_conductor": 0.657, "the_bulk's_density_of_states": 0.407, "work_function_eV": 3.43, "excess_energy_eV_per_atom": 0.497, "excess_energy_per_nominal_surface_J_m2": 1.38, "moments_in_the_atoms'_spheres_muB": {"least": -0.3, "most": 0.28, "sum": 0.25}}}, "agreement_on_the_conductance_per_area": {"[110]": {"range_across_methods_as_percent_of_their_mean": 20, "it_is": "below the bulk's in every method"}}, "inside_the_wire": {"about": "In r²SCAN. The shares of the conductance along [110] weigh each state by its projections on the atoms' spheres, which favour d orbitals.", "a_bond_joins_atoms_of_the_ideal_cut_within_A": 3.51, "percent_of_the_bulk's_bonds_lost": 22, "mean_change_in_a_bond's_length_percent": -0.7, "widest_distance_across_between_nuclei_A": 12.4, "percent_of_atoms_that_lost_a_bond": 67, "percent_of_the_conductance_on_those": 72}, "structure_in_r²SCAN": {"repeat_A": [[4.7708, 0.0, 0.0]], "currents'_directions": {"[110]": [1.0, 0.0, 0.0]}, "atoms_A": [["Al", -0.005, 5.937, 9.442], ["Sc", 2.38, 5.934, 11.058], ["Sc", 2.38, 5.94, 7.822], ["Al", 2.482, 8.453, 9.436], ["Al", 2.275, 3.417, 9.439], ["Sc", 0.07, 8.277, 11.097], ["Sc", -0.082, 3.593, 11.098], ["Al", -0.006, 5.936, 12.776], ["Sc", 0.074, 8.249, 7.775], ["Sc", -0.087, 3.621, 7.784], ["Al", -0.006, 5.93, 6.161], ["Al", 2.459, 8.342, 12.744], ["Al", 2.3, 3.526, 12.747], ["Al", 2.472, 8.524, 6.038], ["Al", 2.286, 3.36, 6.051], ["Sc", 2.38, 5.935, 14.331], ["Al", -0.229, 10.723, 9.41], ["Al", 0.237, 1.15, 9.412], ["Sc", 2.207, 10.856, 11.085], ["Sc", 2.57, 1.015, 11.086], ["Sc", 2.184, 10.876, 7.78], ["Sc", 2.592, 0.996, 7.783], ["Sc", 0.02, 8.389, 14.511], ["Sc", -0.029, 3.48, 14.51], ["Sc", 2.379, 5.939, 4.678], ["Al", -0.174, 10.695, 12.712], ["Al", 0.181, 1.175, 12.712], ["Sc", 0.063, 8.204, 4.472], ["Sc", -0.075, 3.651, 4.48], ["Al", -0.19, 10.501, 6.168], ["Al", 0.195, 1.368, 6.177], ["Al", -0.006, 5.935, 15.909], ["Sc", 2.274, 10.593, 14.427], ["Sc", 2.5, 1.272, 14.425], ["Al", 2.394, 8.135, 15.995], ["Al", 2.368, 3.735, 15.993]], "their_moments_muB": [0.0, 0.02, 0.11, 0.0, 0.0, 0.06, -0.07, 0.0, 0.0, -0.05, 0.0, 0.0, -0.01, 0.0, 0.0, 0.0, 0.0, 0.0, 0.2, -0.21, 0.01, -0.04, 0.31, -0.3, 0.23, -0.01, 0.01, 0.05, 0.08, -0.01, 0.0, 0.0, 0.54, -0.53, -0.01, 0.01]}, "notes_on_the_results": {"doubts": ["It has moments in r²SCAN, unlike the bulk in these runs. r²SCAN tends to overestimate a metal's moments, so they may be too large or spurious.", "The methods differ by over half on the largest moment, which is part of their spread."]}, "run_times": ["r²SCAN relaxation of a bulk crystal, in VASP, 2 runs (2 atoms): 13 to 19 s each on 16 vCPUs (AMD EPYC, Intel Xeon).", "r²SCAN bands of a bulk crystal, in VASP (2 atoms): 175 s on 16 vCPUs (Intel Xeon).", "PBEsol relaxation of a bulk crystal, in VASP, 2 runs (2 atoms): 6 to 12 s each on 16 vCPUs (AMD EPYC, Intel Xeon).", "PBEsol bands of a bulk crystal, in VASP (2 atoms): 83 s on 16 vCPUs (AMD EPYC).", "RPBE relaxation of a bulk crystal, in VASP, 2 runs (2 atoms): 6 to 14 s each on 16 vCPUs (AMD EPYC, Intel Xeon).", "RPBE bands of a bulk crystal, in VASP (2 atoms): 83 s on 16 vCPUs (Intel Xeon).", "PBEsol relaxation of a wire, in VASP, 2 runs (36 atoms): 1,571 to 1,763 s each on 32 vCPUs (AMD EPYC).", "r²SCAN relaxation of a wire, in VASP, 2 runs (36 atoms): 1,670 to 2,697 s each on 32 vCPUs (AMD EPYC).", "r²SCAN single point of a wire, in VASP, 3 runs (36 atoms): 1,195 to 2,989 s each on 32 vCPUs (AMD EPYC, Intel Xeon).", "r²SCAN relaxation of a wire, in VASP, which ended unfinished (36 atoms): 5,301 s on 32 vCPUs (AMD EPYC).", "r²SCAN bands of a wire, in VASP (36 atoms): 12,099 s on 32 vCPUs (Intel Xeon).", "r²SCAN single point of a bulk crystal, in VASP (2 atoms): 58 s on 16 vCPUs (Intel Xeon).", "PBEsol bands of a wire, in VASP (36 atoms): 3,262 s on 32 vCPUs (AMD EPYC).", "PBEsol single point of a wire, in VASP (36 atoms): 1,592 s on 32 vCPUs (Intel Xeon).", "PBEsol single point of a bulk crystal, in VASP (2 atoms): 52 s on 16 vCPUs (AMD EPYC).", "RPBE bands of a wire, in VASP (36 atoms): 4,681 s on 32 vCPUs (AMD EPYC).", "RPBE single point of a wire, in VASP (36 atoms): 2,395 s on 32 vCPUs (AMD EPYC).", "RPBE single point of a bulk crystal, in VASP (2 atoms): 28 s on 16 vCPUs (Intel Xeon)."]}